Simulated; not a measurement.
{"molecule": "CH2SiH3", "what": "The cross section and rate for the ionisation of silylmethyl radical by electrons, with its polarisability, in the gas", "formula": "CH5Si", "smiles": "[CH2][SiH3]", "about": "Each species is calculated as one molecule in vacuum, in its lowest form found. Molecules are chosen to fill series, and some have never been made.", "series": ["The ions of the methyl radicals CH2X, in the gas"], "method": {"structure": "The lowest form found of the neutral, a doublet, from starts that the learned potential OrbMol-v2 proposed. It was relaxed in ωB97X-D3(BJ), in PySCF.", "cross_section": "The binary-encounter-Bethe (BEB) model of Kim and Rudd (Phys. Rev. A 50, 3954), a formula with no fitted constant, on the binding and kinetic energies of Hartree–Fock orbitals from PySCF 2.15.1. Those are in def2-TZVP. The level with the largest share (98%) of the orbital that ωB97X-D3(BJ)'s ion lacks is moved to ωB97M-V's vertical ionisation energy, as is any that lies above that, and the others keep Hartree–Fock's energies, which are often too deep. The rates depend strongly on those levels, so they're rougher than the peak. It's the total over all the ions that a collision gives, but leaves out excitation followed by autoionisation. Orbitals of like energies are listed together. Atoms beyond Ne have that basis uncontracted, and SBKJC core potentials, after Huo and Kim (Chem. Phys. Lett. 319, 576). Ionisation from those cores is left out.", "on_G₀W₀'s_levels": "The same sum, on ωB97X-D3(BJ)'s orbitals in that basis, with their binding energies from PySCF's G₀W₀ (density-fitted, by analytic continuation), and with no level moved. Each estimates a band of the photoelectron spectrum, without spin–orbit coupling, though beyond about 20 eV a real band often breaks up into satellites. Levels that DFT puts deeper than 40 eV only keep DFT's energies, and are marked so. A level's make-up is Löwdin's, in the free atoms' orbitals. Each spin has levels of its own, which only roughly stand for the ion's multiplets.", "dipole_and_polarisability": "ωB97M-V without its VV10 term, in PySCF, with all electrons in x2c-TZVPPall and diffuse functions. The polarisability is the electronic part alone, from the dipole in small static fields."}, "checks_against_measurements": ["On 13 measured peak cross sections of main-group molecules (etchants, CO2 and halides of Si, Ga, Ge and Sn), BEB on Hartree–Fock's levels is off by a mean of 1.54 Å² (20.6%), and it misses the limits that were set beforehand (20% in values, 50% in their differences, and 85% of those with the right sign). Its mean signed error is -9.8%, and its largest is 3.71 Å². Its differences between related molecules are 38% off, and 10 of the 11 that are clearly not zero have the right sign. On those 13, BEB on G₀W₀'s levels is off by 22.7%, and misses the limits too. On 7 more (alcohols, oxides of nitrogen and C2H2), which are too few to judge, the two are off by 12.5% and 20.6%, or 16.1% and 19.5% with a rough value for SiMe4.", "The rates, and the cross sections away from the peak, aren't checked.", "On 240 measured photoelectron bands up to 20 eV, of 50 small closed-shell molecules with no metal (matched in order), G₀W₀ is off by a mean of 0.24 eV (1.6%) and at most 1.0 eV, which passes the limit of 3% that was set beforehand. On 58 measured first bands of closed shells, many with heavy atoms, G₀W₀ is off by a mean of 0.15 eV (1.3%) and at most 0.5 eV, which passes the limit of 3% that was set beforehand. Radicals' aren't checked.", "On 16 measured polarisabilities (of hydrides, halides, three metallocenes and OsO4), ωB97M-V is off by a mean of 0.31 Å³ (3.6%), which passes the limit of 6% that was set beforehand, as do its trends. It had no case like this one, so this counts as unchecked."], "vertical_ionisation_energy_eV": {"ωB97M-V": 9.3, "PBE0-D3(BJ)": 9.43, "r²SCAN-D4": 9.49, "B2GP-PLYP-D3(BJ)": 9.37, "CCSD(T)": 9.39}, "Hartree–Fock_orbitals_[binding_eV,kinetic_eV,electrons]": [[10.5, 28.2, 1, "moved to the ionisation energy"], [12.9, 16.1, 3], [12.9, 22.8, 1], [13.5, 18.9, 1], [13.6, 22.0, 1], [15.7, 24.3, 1], [16.0, 25.2, 1], [19.1, 13.2, 2], [23.6, 29.4, 1], [25.9, 33.3, 1], [305.5, 436.0, 2]], "BEB_cross_section_Å²": {"10 eV": 0.0586, "12 eV": 0.232, "15 eV": 0.97, "20 eV": 2.68, "30 eV": 5.1, "50 eV": 6.79, "70 eV": 6.98, "100 eV": 6.6, "200 eV": 5.0, "500 eV": 2.82, "1000 eV": 1.68}, "its_peak": {"eV": 66, "Å²": 6.99}, "BEB_rate_coefficient_for_Maxwellian_electrons_m³_per_s": {"kT = 2 eV": {"value": 1.6e-16, "with_the_methods'_highest_and_lowest_ionisation_energies": [1.5e-16, 1.6e-16]}, "kT = 3 eV": {"value": 1.4e-15, "with_the_methods'_highest_and_lowest_ionisation_energies": [1.3e-15, 1.4e-15]}, "kT = 5 eV": {"value": 9.4e-15, "with_the_methods'_highest_and_lowest_ionisation_energies": [9.2e-15, 9.4e-15]}, "kT = 10 eV": {"value": 5e-14, "with_the_methods'_highest_and_lowest_ionisation_energies": [5e-14, 5e-14]}}, "on_G₀W₀'s_levels": {"G₀W₀_levels_[binding_eV,kinetic_eV,electrons,make-up]": [[9.6, 29.0, 1, "85% C 2p"], [12.5, 16.1, 3, "58% H 1s, 34% Si 3p"], [12.5, 23.7, 1, "43% C 2p, 26% H 1s"], [12.9, 20.3, 2, "36% H 1s, 30% C 2p"], [15.0, 24.6, 1, "55% C 2p, 37% H 1s"], [15.4, 25.3, 1, "57% C 2p, 35% H 1s"], [17.9, 13.8, 2, "40% H 1s, 36% Si 3s"], [21.6, 30.3, 1, "49% C 2s, 32% H 1s"], [22.8, 32.8, 1, "54% C 2s, 30% H 1s"], [279.8, 435.5, 2, "100% C 1s", "DFT's"]], "BEB_cross_section_Å²": {"10 eV": 0.0314, "12 eV": 0.191, "15 eV": 1.1, "20 eV": 2.98, "30 eV": 5.55, "50 eV": 7.26, "70 eV": 7.42, "100 eV": 6.98, "200 eV": 5.26, "500 eV": 2.96, "1000 eV": 1.76}, "its_peak": {"eV": 64, "Å²": 7.44}, "BEB_rate_coefficient_for_Maxwellian_electrons_m³_per_s": {"kT = 2 eV": 1.7e-16, "kT = 3 eV": 1.5e-15, "kT = 5 eV": 1e-14, "kT = 10 eV": 5.5e-14}, "agreement": "Its first level, at 9.59 eV, is 3% above ωB97M-V's vertical ionisation energy. Its peak is 6% above that on Hartree–Fock's levels, and its rate at kT = 3 eV is 8% above theirs."}, "in_ωB97M-V": {"dipole_moment_D": 0.67, "mean_polarisability_Å³": 6.27}, "atoms_in_ωB97X-D3(BJ)_Å": "C 0.000 0.000 0.000; Si -1.829 0.100 0.210; H 0.632 0.880 -0.062; H 0.532 -0.946 -0.029; H -2.348 1.352 -0.397; H -2.206 0.099 1.650; H -2.483 -1.068 -0.431", "run_times": ["ωB97X-D3(BJ) relaxations of a neutral species, with its vibrations, and its single points in four functionals and with spin–orbit coupling, and its ions at that structure, its Hartree–Fock orbitals and its dipole in small fields, in PySCF (7 atoms): 144 s on 4 vCPUs (AMD EPYC).", "ωB97X-D3(BJ) single points of a neutral and its cation, with the neutral's Hartree–Fock orbitals and G0W0 levels, in PySCF (7 atoms): 13 s on 4 vCPUs (AMD EPYC)."]}